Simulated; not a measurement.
{"formula": "Sc6MgTe2", "space_group": "P-62m", "property": "orbital make-up of the electronic states", "method": {"name": "r²SCAN, with Löwdin's projections of the states", "program": "our DFT code", "known_error": "In our tests on 61 crystals, our DFT code and VASP agreed within 0.05 eV on a centre and 1 point on a share nine times in ten, but another choice of orbitals often changes a share by 10 to 60% of itself, and typically moves a centre by 0.1 eV, or by 0.3 for an early metal's d and 0.7 for a metal's p."}, "notes": ["Our DFT code projects the states on free atoms' orbitals, made orthogonal by Löwdin's method, and our own script averages over energy, so counts and shares are approximate.", "A shell's centre is the mean energy of the middle 80% of its filled states, over all its element's atoms, and its marks are the means around their 10% and 90% points. Its count includes its share of the bonds, so a formally empty shell has one too.", "Energies are from the Fermi level, and states are counted down to −17 eV. A shell may have gaps between its marks, so its centre is a mean and needn't be a level. Weight in a distant band can pull a mark far out, and the centre too.", "Densities of states are of both spins, and are converged to about 5%, except beside narrow peaks and in dips. Those at the Fermi level are averaged over about 0.1 eV, so beside a steep edge they take in its tail.", "The rest of the states lies in shells that aren't named, such as most elements' outer s, or in no orbital, as between the atoms. Most metals' empty p shells aren't projected on, so their neighbours' counts and shares take in part of that weight.", "The d shell of Sc is wide enough to take in part of the neighbours' states, so its weight in the filled states and at the Fermi level can be too high.", "These states are calculated without spin–orbit coupling, which would split Te 5p."], "caution": "The crystal's structure or ground state is in some doubt; see the notes after the results.", "values": {"filled_shells": {"Sc 3d": {"electrons_per_atom": 2.0, "centre_eV": -1.17, "lower_mark_eV": -4.5, "upper_mark_eV": -0.2}, "Te 5s": {"electrons_per_atom": 1.7, "centre_eV": -12.78, "lower_mark_eV": -13.1, "upper_mark_eV": -11.3}, "Te 5p": {"electrons_per_atom": 4.6, "centre_eV": -4.62, "lower_mark_eV": -5.7, "upper_mark_eV": -2.8}}, "states_at_the_fermi_level_per_eV_per_atom": 0.82, "mean_states_per_eV_per_atom_in_ranges_from_the_fermi_level": {"−1.5 to 0 eV": 0.87, "−0.3 to 0 eV": 0.98, "0 to 0.3 eV": 0.95, "0 to 1.5 eV": 1.05}, "shares_at_the_fermi_level_percent": {"Sc 3d": 87, "Te 5p": 1, "the rest": 12}, "states_at_the_fermi_level_per_eV_per_atom_of_its_element": {"Sc 3d": 1.07, "Te 5s": 0.004, "Te 5p": 0.037}}, "structure": {"cell": {"a": 7.903, "c": 3.889}, "sites": [["Sc", "3f", 0.3997, 0, 0], ["Sc", "3g", 0.7385, 0, 0.5], ["Mg", "1a", 0, 0, 0], ["Te", "2d", "1/3", "2/3", 0.5]], "relaxed_in": "r²SCAN", "starting_structure": "a calculated one from the Alexandria database"}, "ground_state": {"method": "r²SCAN", "program": "our DFT code", "energy_above_hull_meV_per_atom": 81, "magnetic_order": "ferromagnetic", "kind_of_order_is_decided_in_this_method": false}, "notes_on_the_results": {"notes": ["Within 1.5 eV of the Fermi level the density of states, per eV and atom and averaged over about 0.1 eV, is highest (1.53) at +1.05 eV. Within 1.5 eV of the Fermi level it is lowest (0.48) at −1.00 eV.", "The remaining notes are on the crystal's structure and ground state.", "The magnetic order is undecided, since the lowest states are too close to rank with confidence. DFT often gives a metal weak moments that the real one lacks, so this one's may not be real."]}, "run_times": {"this_property": ["Our DFT code, r²SCAN single point with density of states (9 atoms, 225 k-points, 1,700-point k-mesh for the density of states, spin-polarised): 97 s on 16 vCPUs (Intel Xeon)."]}}